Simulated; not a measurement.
{"formula": "Ba2P2Se6", "space_group": "P2_1/c", "property": "point defect", "of": {"defect": "S on Se's site", "site": ["Se", "4e", 0.1455, 0.2022, 0.9633]}, "method": {"name": "r²SCAN+rVV10 supercell at one k-point, searched from several starting structures in PBEsol, corrected for its size, and set against HSE06's band edges", "program": "VASP 6.6.1, with our DFT code for the band edges and the permittivity, and pydefect 0.10.1 for the correction", "known_error": "This sort of defect wasn't checked systematically, but donors' levels deeper than 0.1 eV were 0.4 eV from measured ones on average, and anion vacancies' 0.6 eV; formation energies were 0.5 eV off for Schottky and Frenkel pairs, nearly all in halides, and a like calculation of neutral oxygen vacancies was 0.8 eV off."}, "notes": ["Charges from +2 to −2 were calculated, in a supercell of 60 atoms whose images lie 10.6 Å apart. There, at one mean-value k-point, away from Γ, VASP relaxed 19 defect structures with PBEsol, and then, with r²SCAN+rVV10, the best at each charge that the defect held. A relaxation stops, often at its first step in the second functional, once it is predicted to gain under 4 meV more in the first or 8 meV in the second, and that gain is counted. One that runs out of steps may have up to 50 meV left. The size correction (after Kumagai and Oba) uses a static permittivity of 8.8 to 10.3 by axis. Of three sites it is on the one that is lowest at a charge of 0, by 0.05 and 0.05 eV in PBEsol. Its other charges were started only there, and on another site its levels may differ.", "An electron that might trap itself beside it wasn't sought. Only the nearest neighbours are listed, so longer bonds may be left out.", "The remaining notes are on the crystal's structure and ground state.", "The gap in r²SCAN+rVV10 is typically 20 to 30% too narrow, by our tests."], "caution": "Some of these results are doubtful; see the notes after them.", "structure": {"cell": {"a": 7.045, "b": 7.857, "c": 12.437, "beta": 123.68}, "sites": [["Ba", "4e", 0.2099, 0.0921, 0.2499], ["P", "4e", 0.1049, 0.6117, 0.0598], ["Se", "4e", 0.1455, 0.2022, 0.9633], ["Se", "4e", 0.2839, 0.7063, 0.9734], ["Se", "4e", 0.3257, 0.5175, 0.2571]], "relaxed_in": "r²SCAN+rVV10", "starting_structure": "a measured one from the Crystallography Open Database"}, "values": {"stable_charges": null, "transition_levels": null, "formation_energy_with_fermi_level_at_valence_band_top_eV": null, "formation_energy_with_fermi_level_in_mid_gap_eV": null}, "ground_state": {"method": "r²SCAN+rVV10", "program": "our DFT code", "energy_above_hull_meV_per_atom": 0, "magnetic_order": "none"}, "notes_on_the_results": {"notes": ["The band edges are HSE06's, by our DFT code, 3.1 eV apart. Aligned by the mean electrostatic potential, HSE06's valence-band top lies 0.33 eV below r²SCAN+rVV10's, and its conduction-band bottom 0.26 eV above r²SCAN+rVV10's, whose gap is 2.54 eV with the supercell's settings. Unless it is said below, a deep level stays put while those edges move, so its depth changes by that edge's shift.", "The defect's levels aren't settled, since the search for a trapped hole found only one that has at most a quarter of its orbital on any one atom, and whose depth this method can't give.", "What follows is what came out all the same, and none of it is settled. As the Fermi level rises through the gap, the defect's charge goes from 0 to −2. (0/−2) isn't settled: at a charge of −1, its hole might trap itself in so polar a crystal, and no distortion that would trap it was calculated. Whatever that state's energy, the charges 0 and −2 cross 2.98 eV above the valence-band top and 0.15 eV below the conduction-band bottom. The charge of 0 may not be stable at all, since the state at a charge of −1 may lie lower.", "At a charge of 0, it has 1 P at 2.02 Å, where Se had 1 P at 2.18 Å. At a charge of −2, it has 1 P at 2.09 Å, where Se had 1 P at 2.18 Å, and one Se atom has moved 0.7 Å off its site.", "Formation energy, not settled: 0.02 eV with the Fermi level in mid-gap (0.02 eV at the valence-band top and −0.29 eV at the conduction-band bottom), under the conditions of growth that favour the defect most, with chemical potentials, counted from the elements at 0 K, of −0.31 eV for S and 0.00 eV for Se, in equilibrium with solid Ba₂P₂S₆ from the Materials Project. Where the energy is below zero, the defect would form until it had moved the Fermi level.", "These further numbers aren't settled. At a charge of +1 the search for a trapped hole found one that is bound by 0.08 eV, but only 20% of it lies on its leading atom. The distortion that traps the hole costs 0.22 eV, so that its light would peak at 2.83 eV. With a calculated band mass of 1.1 free-electron masses, a hydrogen-like model would bind the hole at a charge of −1 by roughly 0.69 eV, though it doesn't hold for so tight an orbit.", "The remaining notes are on the crystal's structure and ground state.", "Learned potentials relaxed some other structures of this formula and put them higher, and DFT didn't calculate them, so one may still be lower."]}, "run_times": {"this_property": ["Our DFT code, r²SCAN single point, 2 runs (20 atoms): 11 s (24 k-points) and 58 s (72 k-points) on 4 vCPUs (Intel Xeon).", "Our DFT code, r²SCAN single point with band energies, 2 runs (20 atoms, 24 k-points): 19 s (bands at 65 k-points) and 27 s (bands at 55 k-points) on 16 vCPUs (AMD EPYC).", "Our DFT code, r²SCAN single point with band energies, 2 runs (20 atoms): 26 s (24 k-points, bands at 15 k-points) and 27 s (36 k-points, bands at 4 k-points) on 4 vCPUs.", "Our DFT code, HSE06 single point with band energies (20 atoms, 24 k-points, bands at 3 k-points): 3.5 min on 32 vCPUs (AMD EPYC).", "Our DFT code, r²SCAN DFPT Γ-point phonons, permittivity and Born charges with their ground state (20 atoms, 36 k-points, further k-points of its own for the field's response): 2.4 min on 16 vCPUs (AMD EPYC).", "pydefect, finite-size charge corrections, 22 runs: 2 to 8 s each on 4 vCPUs, summing to 69 s.", "Its runs, timed or not, include those on the perfect crystal, and any on an element, but not those behind its hull of competing phases."]}}